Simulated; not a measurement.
{"formula": "Ag2AuAl", "space_group": "C2/m", "property": "optical response and colour of a metal", "method": {"name": "r²SCAN", "program": "dft", "known_error": "In our tests on 21 metals, its reflectance near 633 nm missed the measured one by 4 percentage points in the median, but by 19 to 28 in copper, TiN and AuAl₂, and in an earlier test by 38 in VN."}, "notes": ["The spectrum is that of independent particles, without local fields or spin–orbit coupling. The free electrons' damping isn't calculated, but taken as 0.1 eV. The transitions between bands are smeared by 0.1 eV, and their lifetimes, which would smooth peaks and dips, are left out.", "A reflectance is a flat surface's at normal incidence, and the colour is that of its mirror reflection in daylight. They and ε are means over polarisations. The film is free-standing and has that mean ε, and the sunlight is AM1.5G. The sphere is far smaller than the wavelength, and a value for a range is a mean over photon energy.", "r²SCAN puts the filled d bands of Ag and Au too high, so any transitions from them begin too low, in a true metal by some tenths of an eV.", "The lowest plasmon is taken as the first energy at which ε₁ rises through zero with an ε₂ under 2, or under 5 if that zero is sharp."], "caution": "The crystal's structure or ground state is in some doubt; see the notes after the results.", "structure": {"cell": {"a": 9.844, "b": 3.105, "c": 4.588, "beta": 108.6}, "sites": [["Ag", "4i", 0.2362, 0, 0.7385], ["Au", "2a", 0, 0, 0], ["Al", "2d", 0, 0.5, 0.5]], "relaxed_in": "r²SCAN", "starting_structure": "a calculated one from the Alexandria database"}, "values": {"unscreened_plasma_energy_of_free_electrons_eV": 7.94, "least_unscreened_plasma_energy_over_polarisations_eV": 7.23, "polarisation_of_plasmon_and_onset": "in the direction in which the crystal conducts best", "lowest_plasmon_eV": null, "interband_onset_eV": null, "reflectance_percent": {"450 nm": 65, "550 nm": 67, "633 nm": 69, "650 nm": 70}, "permittivity_at_633_nm": {"ε1": -11, "ε2": 13}, "interband_ε2": {"0.5 eV": 47, "0.75 eV": 35, "1 eV": 22, "1.25 eV": 17, "1.5 eV": 11, "2 eV": 12, "3 eV": 7.3, "5 eV": 4.1}, "plasmonic_quality_−ε1/ε2_at_633_nm": 0.86, "colour_CIELAB": {"L*": 86, "a*": 1, "b*": 2, "C*": 2}, "sunlight_absorbed_by_an_opaque_piece_percent": 23, "daylight_through_a_10_nm_film_percent": 29, "width_of_hyperbolic_range_eV": 0.0, "absorption_of_a_small_sphere_in_water_um2_per_um3": {"400 to 700 nm": 20, "700 to 1350 nm": 2.9}, "mean_interband_ε2_from_800_to_2500_nm": 25}, "ground_state": {"method": "r²SCAN", "program": "dft", "energy_above_hull_meV_per_atom": 74, "magnetic_order": "none"}, "notes_on_the_results": {"notes": ["The free electrons' plasma energy is 7.94 eV (8.4 perpendicular to the ab plane, 8.2 along b and 7.2 along a). The plasmon is given for light polarised in the direction in which the crystal conducts best. That polarisation's ε₁ first rises through zero at 8.03 eV, but with an ε₂ of 2.8 that is too damped to count as a plasmon. With such a loss a zero counts only if its width is under a fifth of its energy, and this one's width is more than that energy. That polarisation has no plasmon up to 21 eV.", "Up to 8 eV, the mean ε₂ of the transitions between bands has local peaks of 48 at 0.5 eV and 13 at 2.1 eV. For light polarised in the direction in which the crystal conducts best, the ε₂ of the transitions between bands is already over 1 at 0.3 eV, the lowest energy that is looked at, so no onset is given.", "At 633 nm, by axis, ε is −15 + 11i along c, −13 + 10i along b and −5.7 + 17i perpendicular to the bc plane. Depending on the polarisation, the reflectance runs from 59 to 75%, a contrast of 15 points by the unrounded values.", "The absorption of a small sphere of it in water has no strong, clear peak between 0.5 and 5 eV, but rises to 105 μm² per μm³ by 5 eV. The sphere's plasmon needs ε₁ near −3.5 and a small ε₂.", "From 6.28 eV to 8 eV, the highest that is looked at, ε₁ is negative for one polarisation and positive for another. But to count as hyperbolic it has to be larger in size than ε₂ in both, and no such range is 0.05 eV wide. Within that stretch it comes nearest at 6.88 eV, where ε is −0.33 + 3.5i at 6° from a and 0.13 + 3.6i along b.", "The remaining notes are on the crystal's structure and ground state.", "Started from a learned potential's guess instead, DFT relaxes the crystal into another form, with space group Immm and 16.59 Å³ per atom, which is 6 meV per atom lower, and which the energy above the hull doesn't count."]}, "run_times": {"this_property": ["r²SCAN single point with independent-particle optics (4 atoms, 960 k-points, 480-point k-mesh for the optics, 52 bands, k·p interpolation between the k-points): 76 s on 4 vCPUs (Intel Xeon)."]}}